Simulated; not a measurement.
{"formula": "Cu2MgO4", "space_group": "Pbcm", "property": "quasiparticle band gap", "method": {"name": "G₀W₀ from r²SCAN with the DFT code's correction for the incomplete basis, without phonons or spin–orbit coupling, but for the values that name the coupling", "program": "The DFT code, with the basis correction from", "known_error": "In our tests on 40 compounds of Cu, G₀W₀ from r²SCAN with the basis correction and the self-energy's diagonal alone missed 26 measured band gaps by 0.3 eV on average (by 14% in the median) and by 0.8 at worst, and was too wide in 6 and too narrow in 20. It lay from 0.19 eV below to 0.78 eV above the 14 measured optical gaps, which excitons can lower, and differed from them by 7% in the median. Spin–orbit coupling was included in those tests."}, "notes": ["For the gap with spin–orbit coupling, each band edge is moved as the coupling moves it in r²SCAN.", "Coordinates of k are in the reciprocal axes of the conventional cell."], "caution": "Some of these results are doubtful; see the notes after them.", "values": {"band_gap_eV": 1.51, "gap_type": "indirect", "valence_top_at": "zone-boundary point k = (0, 0, 0.5)", "conduction_bottom_at": "zone-boundary point k = (0.5, 0, 0)", "least_direct_gap_eV": 1.63, "least_direct_gap_at": "zone-boundary point k = (0.5, 0, 0)", "numerical_error_eV": 0.25, "quasiparticle_weight_at_valence_top": 0.65, "quasiparticle_weight_at_conduction_bottom": 0.66, "gap_between_the_same_states_in_r²SCAN_eV": 0.71, "gap_between_the_same_states_with_bare_exchange_eV": 10.0, "band_gap_with_spin_orbit_eV": 1.51, "least_direct_gap_with_spin_orbit_eV": 1.63}, "structure": {"cell": {"a": 3.053, "b": 9.854, "c": 9.059}, "sites": [["Cu", "8e", 0.1494, 0.1148, 0.0696], ["Mg", "4d", 0.3808, 0.8479, 0.25], ["O", "4c", 0.4978, 0.25, 0], ["O", "4d", 0.1237, 0.2005, 0.25], ["O", "8e", 0.1301, 0.0447, 0.6168]], "relaxed_in": "r²SCAN", "starting_structure": "a calculated one from the Materials Project"}, "ground_state": {"method": "r²SCAN", "program": "dft", "energy_above_hull_meV_per_atom": 12, "band_gap_eV": 0.69, "magnetic_order": "none"}, "notes_on_the_results": {"notes": ["In r²SCAN the valence-band top is at a point near k = (0, 0.4, 0.4), where G₀W₀'s band is too near its own top to tell which is higher.", "In r²SCAN the conduction-band bottom is at a point near k = (0.33, 0, 0), where G₀W₀'s band is too near its own bottom to tell which is lower.", "On 24 k-points, with the screening and the empty bands cut off at 100 eV, G₀W₀'s gap is an unconverged 1.62 eV between the final edge states. Extrapolating the mesh, from 12 and 24 points, changes that by 0.00 eV. The DFT code's own correction for the incomplete basis, taken from two further runs on that finer mesh, one without it and one with it and with the program's own choice of bands and screening cutoff, changes it by −0.11 eV. The numerical error is about ±0.25 eV, mostly from the basis. The basis's share of that error isn't measured for this crystal, but is taken as 40% of the correction, and at least 0.25 eV.", "The compact d levels of Cu converge very slowly with the basis in GW, so where they form a band edge, the gap rests on the DFT code's correction for that basis, and may be off by a few tenths of an eV.", "Spin–orbit coupling changes r²SCAN's gap by under 0.02 eV.", "As is usual, this G₀W₀ takes only the self-energy's diagonal, and linearises the quasiparticle equation. The weights Z are from the runs without the basis correction.", "The DFT code gives the quasiparticle levels and their correction for the basis, and our own scripts extrapolate them in k-points and interpolate them onto a denser mesh of k-points."]}, "run_times": {"this_property": ["G₀W₀@r²SCAN quasiparticle energies with their ground state (28 atoms, 12 k-points, 763 bands, 100 eV screening cutoff): 2.0 min on 4 vCPUs (Intel Xeon).", "G₀W₀@r²SCAN quasiparticle energies with their ground state (28 atoms, 24 k-points, 763 bands, 100 eV screening cutoff): 36 s on 16 vCPUs (Intel Xeon).", "r²SCAN single point with band energies (28 atoms, 90 k-points, bands at 9 k-points): 6 s on 16 vCPUs (Intel Xeon).", "r²SCAN single point with band energies (28 atoms, 90 k-points, bands at 1 k-point): 28 s on 4 vCPUs (Intel Xeon).", "G₀W₀@r²SCAN quasiparticle energies without the basis correction, with their ground state (28 atoms, 24 k-points, 763 bands, 100 eV screening cutoff): 1.9 min on 4 vCPUs (Intel Xeon).", "G₀W₀@r²SCAN quasiparticle energies with the basis correction, with their ground state (28 atoms, 24 k-points, 548 bands, 100 eV screening cutoff): 2.2 min on 4 vCPUs (Intel Xeon).", "r²SCAN+SOC single point with band energies (28 atoms, 81 k-points, with a search for the band edges over many further k-points): 31 s on 16 vCPUs (Intel Xeon).", "Together these used 46 vCPU-minutes."]}}